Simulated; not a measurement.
{"material": "amorphous Sb₁₂Ge₁₁As₆Te₇₁", "nominal_atomic_percent": {"As": 6.0, "Ge": 11.0, "Sb": 12.0, "Te": 71.0}, "how_its_cells_were_made": "A learned potential (a NEP) cooled 6 melts of about 100 atoms (starting temperature 1200 K) at 0.7 K/ps, under 0.3 GPa, and another, PET-MAD, annealed them. VASP, in r²SCAN+rVV10 without spin, then relaxed each glass's atoms and volume at 0 K. The melts were cooled under a load, which was chosen to bring six trial glasses near their measured densities. So fast a quench leaves more disorder than a real glass has, and the composition may really crystallise or unmix.", "cells": 6, "density": {"method": "The volume that VASP's r²SCAN+rVV10 gave after the learned potential's quench.", "known_error": "It was about 4% under the measured density in 32 chalcogenide glasses and films.", "g_per_cm3": 5.66}, "thermal_conductivity": {"method": "Calculated by the harmonic theory of Allen and Feldman, in r²SCAN+rVV10 without spin, by our plane-wave PAW DFT code. That relaxed each cell's atoms again at its volume, to 0.003 eV/Å, and found its force constants by perturbation theory, at 300 eV and Γ. They were interpolated to 4×4×4 wavevectors, with the long-ranged forces of the Born charges. Those forces are left out in cells 2, 3, 5 and 6, where the filled and empty levels at that k-point, which may be a defect's, lie within 0.5 eV, and the levels there are smeared by 0.05 eV. A mode's diffusivity sums its couplings to the others by the heat flux, and we gave that sum's delta function a Gaussian's standard deviation of 0.27 to 0.28 meV, which is four spacings of the lower half of the modes. The modes have Bose–Einstein statistics, and the structure is frozen at every temperature. Anharmonicity, the long free paths of sound waves, any electrons' heat and a film's interfaces are left out.", "known_error": "It usually reads low, and it failed its check on changes. For about 35 chalcogenide glasses and films at room temperature, it gave a median of about 0.75 of the measured value, and 0.6 to 1.15 for eight in ten. Most bulk selenides read about 0.7, as did Ge₂Sb₂Te₅, the best-measured film, while one laboratory's films and two Te-rich glasses mostly read high. It followed the changes among bulk Ge–Ga–Se glasses, but among like tellurides it did worse than assuming none. Other temperatures are unchecked, and many such glasses soften or crystallise below 600 K.", "numerical_tests": "In tests on about ten chalcogenide cells, another k-point moved the value at 300 K by up to 4%, and the recommended 500 eV by about 1% at most. Leaving out the Born charges' forces lowered it by 2 to 6%. VASP's force constants, with our own sum, gave 7% more in one cell. Twice the atoms moved GeSe₂'s by −1 ± 3%.", "cautions": ["Some of these results are doubtful; see the notes after them."], "at_300_k_w_per_m_k": 0.148, "its_standard_error_over_the_cells": 0.005, "by_cell_at_300_k_w_per_m_k": {"1": 0.157, "2": 0.157, "3": 0.143, "4": 0.144, "5": 0.128, "6": 0.159}, "thermal_diffusivity_at_300_k_mm2_per_s": 0.126, "by_temperature_w_per_m_k": {"100 K": 0.14, "150 K": 0.145, "200 K": 0.147, "250 K": 0.147, "300 K": 0.148, "400 K": 0.148, "500 K": 0.149, "600 K": 0.149}, "notes_on_the_results": {"cautions": ["In cells 1, 2, 3, 5 and 6, some interpolated modes away from Γ are imaginary, and are left out.", "In cells 1 and 2, halving or doubling the Gaussian changes the value at 300 K by 11 to 13%.", "In cells 1 and 2, halving or doubling the Gaussian changes the value at 100 K by 12 to 14%."]}}, "minimum_thermal_conductivity": {"method": "Cahill and Pohl's formula, for comparison, with the speeds of sound from Voigt's averages of VASP's r²SCAN+rVV10 elastic constants. For those a learned potential proposed how the ions follow a strain.", "known_error": "It reads high. For about 35 chalcogenides, the value at 300 K was a median 1.3 times the measured one, and 1.1 to 2.1 for eight in ten. Such cells' Young's moduli average about 14% under the measured ones, so the speeds are probably a little low.", "longitudinal_and_transverse_speeds_km_per_s": [2.25, 1.2], "at_300_k_w_per_m_k": 0.24, "at_high_temperature_w_per_m_k": 0.24}, "thermodynamics": {"method": "Our harmonic sums over the same r²SCAN+rVV10 modes of our DFT code, at constant volume.", "known_error": "They weren't checked against measurements. They leave out anharmonicity, expansion, the glass transition and the configurational entropy.", "heat_capacity_j_per_g_k": {"100 K": 0.175, "150 K": 0.193, "200 K": 0.201, "250 K": 0.205, "300 K": 0.207, "400 K": 0.209, "500 K": 0.21, "600 K": 0.21}, "vibrational_entropy_at_300_k_j_per_k_and_mole_of_atoms": 49.3, "zero_point_energy_mev_per_atom": 18.2}, "vibrations": {"method": "Our sums over the same harmonic r²SCAN+rVV10 modes and Allen–Feldman diffusivities of our DFT code, with the cells pooled. A participation ratio is 1 where all atoms share a mode's energy equally.", "known_error": "They weren't checked against measurements. In four cells of various glasses, VASP's wavenumbers agreed within about 5 cm⁻¹ (root mean square). So small a cell describes the lowest band poorly, and overstates a localised mode's participation ratio.", "columns": ["per cent of the modes", "their mean diffusivity in mm²/s", "per cent of the conductivity at 300 K", "their mean participation ratio at Γ", "per cent of the infrared intensity at Γ, by the Born charges of cells 1 and 4"], "by_wavenumber_per_cm": {"0 to 20": [3.6, 0.541, 15.8, 0.4, 0.9], "20 to 40": [12.6, 0.272, 27.7, 0.5, 5.3], "40 to 60": [16.5, 0.189, 25.1, 0.49, 8.7], "60 to 80": [16.0, 0.129, 16.7, 0.45, 13.5], "80 to 100": [10.4, 0.076, 6.4, 0.3, 11.8], "100 to 120": [6.8, 0.047, 2.5, 0.17, 14.5], "120 to 140": [7.8, 0.045, 2.7, 0.2, 18.6], "140 to 160": [8.6, 0.029, 2.0, 0.15, 10.8], "160 to 180": [6.7, 0.016, 0.8, 0.1, 3.9], "180 to 200": [3.7, 0.005, 0.1, 0.05, 3.1], "200 to 220": [4.1, 0.005, 0.2, 0.05, 4.2], "220 to 240": [2.7, 0.004, 0.1, 0.04, 3.9], "240 to 260": [0.5, 0.001, 0.0, 0.03, 0.7]}}, "run_times": ["r²SCAN+rVV10 relaxation, perturbation theory with a field and Allen–Feldman sums in our DFT code, 2 runs (100 atoms): 3,231 to 3,681 s each on 16 vCPUs (AMD EPYC).", "r²SCAN+rVV10 relaxation, perturbation theory and Allen–Feldman sums in our DFT code, 4 runs (100 atoms): 3,009 to 3,656 s each on 16 vCPUs (AMD EPYC)."]}